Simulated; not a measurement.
{"material": "amorphous Sb₄₉As₅Se₃₀Te₁₆", "family": "selector and phase-change alloys", "design": {"base": "Sb", "second": "As", "second_percent": 5, "third": "Se", "third_percent": 30, "fourth": "Te", "fourth_percent": 16}, "nominal_atomic_percent": {"As": 5.0, "Sb": 49.0, "Se": 30.0, "Te": 16.0}, "method": "One cell of this glass, which learned potentials quenched from the melt and DFT then relaxed. One cell's values scatter about the glass's. The melts were cooled under a load, which was chosen to bring six trial glasses near their measured densities. So fast a quench leaves more disorder than a real glass has, and the composition may really crystallise or unmix. VASP then calculated the cells in r²SCAN+rVV10 at one k-point, without spin. A cell counts as relaxed if no force is over 0.15 eV/Å. A learned potential proposes how the ions follow a strain or a field, and directions in which it slides are pinned. That can leave one cell's modulus a fifth too high. The moduli are Voigt's averages, an upper bound. Neighbours are counted within 0.4 Å of the sum of their covalent radii but not across four-membered rings, and their means are over the atoms. The mean bond length averages each kind of bond's median. The formation energy is from the elements' crystals and molecules, whose runs had their own cutoff and k-meshes, with no correction. The electrons' responses are plain r²SCAN's. The spectrum is of independent electrons on a finer mesh, with the empty bands raised by HSE06's shift. Tauc's line is fitted where α is 100,000 to 400,000 per cm. The index is at 1550 nm, from that spectrum alone. The index leaves out the defects' absorption, below the Tauc gap or under 0.25 eV in r²SCAN. A nearly gapless cell's index can be a fifth from the others'.", "check_against_measurements": {"summary": "Against measurements on chalcogenide films and glasses, this method's mean error, and its root-mean-square error in a change, were: density 3% low and 4% (32 cases, and 1 with no value); Young's modulus 14% low and 20% (32 cases); index 7% high and 11% (18 cases); dielectric constant κ 4% high and 24% (8 cases, and 2 with no value); Tauc gap 22% low and 29% (27 cases). Over amorphous materials of all sorts, they were 1% high and 2% for 50 bond lengths, and 1% high and 13% for 53 coordination numbers. Between like materials the Tauc gap did no better than predicting no change. There were too few cases to judge dielectric constant κ. No formation energy or thermal conductivity was compared.", "properties": {"density": {"bar": "met", "least_change_taken_as_resolved": "10%"}, "Young's modulus": {"bar": "missed, with an error in a change of 20%, against a bar of 13% and 44% for predicting no change", "least_change_taken_as_resolved": "22%"}, "refractive index": {"bar": "missed, with an error in a change of 11%, against a bar of 3.5% and 22% for predicting no change", "least_change_taken_as_resolved": "13%"}, "mean bond length": {"bar": "missed, with an error in a change of 2.7% among films, against a bar of 2% and 22% for predicting no change", "least_change_taken_as_resolved": "4%"}, "mean coordination number": {"bar": "missed, with an error in a change of 13% (15% among films), against a bar of 10% and 69% for predicting no change", "least_change_taken_as_resolved": "17%"}}, "failed": {"Tauc gap, between like materials": "an error in a change of 29%, against a bar of 9% and 24% for predicting no change"}}, "atoms_in_the_cell": {"As": 5, "Sb": 49, "Se": 30, "Te": 16}, "density_g_per_cm3": 5.651, "youngs_modulus_gpa": 24.111, "mean_coordination": 2.7, "mean_bond_length_angstrom": 2.757, "formation_energy_ev_per_atom": -0.063, "refractive_index": 4.536, "tauc_gap_ev": 0.736, "bulk_modulus_gpa": 20.751, "shear_modulus_gpa": 9.229, "hse06_gap_between_levels_at_gamma_ev": 0.674, "failures": ["It gave no response to a field. Its ε∞ was very uneven or far too large, as a level in the gap can make it, and is left out."], "structure_from_the_learned_potential": {"cubic_cell_side_angstrom": 14.531, "positions_angstrom": {"As": [[1.592, 9.528, 14.171], [13.774, 11.465, 7.295], [14.082, 10.907, 13.91], [0.415, 10.827, 10.892], [8.233, 12.558, 1.767]], "Sb": [[12.008, 5.598, 11.774], [2.594, 9.723, 2.257], [8.671, 10.305, 3.17], [13.939, 10.07, 5.001], [3.134, 2.354, 10.746], [11.509, 10.208, 8.223], [13.448, 14.174, 5.086], [6.613, 2.815, 3.036], [3.414, 11.753, 8.65], [4.216, 6.213, 9.491], [7.353, 1.122, 0.86], [1.127, 9.956, 8.445], [7.287, 10.807, 8.088], [7.777, 6.259, 11.608], [13.518, 8.572, 10.852], [3.598, 3.799, 0.367], [4.25, 13.586, 3.285], [14.033, 1.462, 10.491], [3.751, 6.645, 14.364], [0.742, 6.936, 14.019], [10.03, 1.324, 9.655], [9.595, 5.142, 0.877], [9.012, 13.172, 10.341], [9.455, 4.325, 5.03], [12.209, 6.272, 7.32], [12.936, 12.427, 1.481], [3.509, 11.797, 5.788], [0.164, 1.669, 3.494], [1.483, 13.353, 12.456], [1.342, 5.978, 3.321], [10.838, 11.399, 4.719], [12.455, 4.176, 9.259], [9.84, 9.893, 12.796], [6.251, 11.695, 0.18], [2.718, 9.748, 11.762], [12.707, 2.001, 6.732], [6.58, 2.027, 7.357], [10.028, 12.411, 14.318], [0.756, 4.526, 9.291], [6.678, 7.428, 5.112], [12.613, 8.711, 13.63], [11.921, 7.123, 3.203], [2.756, 1.101, 4.692], [12.658, 2.425, 14.093], [6.402, 3.31, 13.794], [6.381, 8.611, 12.6], [5.494, 0.569, 10.832], [3.254, 5.187, 5.99], [8.475, 8.026, 7.358]], "Se": [[5.027, 9.75, 9.079], [0.206, 11.943, 3.339], [6.815, 6.25, 9.177], [14.175, 3.985, 12.709], [10.649, 8.714, 5.872], [1.059, 7.034, 11.289], [6.695, 5.087, 1.12], [3.646, 7.234, 2.442], [3.774, 12.148, 12.217], [12.254, 5.636, 1.117], [1.554, 14.28, 10.03], [4.469, 7.438, 6.514], [0.128, 8.031, 2.309], [4.148, 4.786, 11.696], [5.263, 10.232, 2.066], [9.696, 5.448, 7.462], [9.302, 6.449, 3.401], [0.963, 4.335, 1.442], [7.708, 10.392, 11.244], [2.061, 9.601, 5.305], [10.057, 12.125, 7.18], [9.941, 7.392, 10.83], [3.989, 3.242, 2.894], [6.856, 4.711, 5.548], [8.175, 8.549, 14.481], [5.506, 14.336, 8.335], [4.088, 3.954, 8.132], [12.704, 0.354, 12.456], [1.752, 13.696, 6.319], [8.555, 13.979, 12.794]], "Te": [[11.238, 9.821, 1.814], [11.485, 11.833, 10.857], [10.238, 3.596, 12.764], [1.143, 6.571, 7.34], [9.27, 1.185, 6.916], [2.253, 1.498, 13.281], [0.902, 2.424, 7.344], [7.226, 2.701, 10.157], [12.468, 14.47, 8.706], [6.469, 10.582, 5.395], [9.852, 2.622, 2.116], [12.797, 4.819, 4.96], [11.021, 14.071, 3.542], [0.237, 0.224, 1.11], [4.799, 14.174, 0.506], [6.506, 0.163, 4.576]]}}, "structure_relaxed_by_dft": {"cubic_cell_side_angstrom": 14.673, "positions_angstrom": {"As": [[1.251, 9.953, 14.336], [14.083, 11.635, 7.312], [14.254, 11.642, 13.742], [0.281, 10.865, 10.714], [8.301, 12.696, 1.793]], "Sb": [[11.911, 5.823, 11.882], [2.773, 9.815, 2.524], [8.99, 10.495, 3.171], [14.279, 10.406, 4.894], [3.024, 0.799, 9.295], [11.727, 10.447, 8.198], [13.571, 14.573, 5.213], [6.587, 3.087, 2.98], [3.614, 11.508, 8.916], [4.252, 6.55, 9.576], [7.359, 1.169, 0.896], [1.164, 9.923, 8.394], [7.556, 10.723, 8.355], [7.764, 6.1, 11.677], [13.572, 8.619, 11.065], [3.46, 3.347, 0.312], [4.376, 13.859, 3.481], [13.956, 1.46, 10.621], [3.544, 6.166, 14.065], [0.598, 6.144, 14.169], [9.613, 1.37, 9.79], [9.639, 5.402, 0.914], [8.84, 13.306, 10.514], [9.718, 4.422, 4.938], [12.191, 6.348, 7.537], [13.299, 12.837, 1.385], [4.108, 12.172, 6.171], [0.349, 1.839, 3.662], [1.764, 13.964, 12.762], [1.462, 6.36, 3.471], [11.061, 11.779, 4.744], [12.56, 4.215, 9.557], [10.043, 10.074, 13.196], [6.178, 11.78, 0.416], [2.445, 9.856, 11.95], [12.624, 2.135, 6.84], [6.365, 1.66, 7.151], [10.037, 12.733, 14.434], [0.739, 4.665, 9.529], [6.6, 7.191, 4.99], [13.459, 9.07, 13.948], [12.143, 7.411, 3.234], [2.929, 1.257, 4.919], [12.894, 2.623, 14.422], [6.241, 3.395, 14.029], [6.58, 8.514, 12.941], [5.307, 13.898, 10.153], [3.138, 5.088, 6.223], [8.533, 8.025, 7.183]], "Se": [[5.346, 9.636, 9.364], [0.416, 12.294, 3.25], [6.833, 6.362, 9.253], [0.049, 3.835, 12.989], [10.828, 8.862, 6.033], [0.933, 7.044, 11.353], [6.698, 5.189, 1.21], [3.665, 7.347, 2.447], [3.633, 12.149, 12.587], [12.289, 5.825, 1.207], [1.072, 13.845, 10.187], [4.387, 7.366, 6.461], [0.086, 8.268, 2.4], [4.362, 5.07, 11.788], [5.385, 10.552, 2.548], [9.699, 5.517, 7.512], [9.405, 6.631, 3.526], [0.839, 4.578, 1.747], [7.956, 10.264, 11.599], [2.272, 9.969, 5.221], [10.248, 12.362, 7.203], [9.964, 7.306, 10.942], [3.952, 3.452, 2.911], [6.91, 4.627, 5.418], [8.367, 8.633, 0.146], [6.16, 13.72, 7.638], [3.998, 4.166, 8.484], [12.672, 0.592, 12.738], [2.152, 13.951, 6.678], [8.271, 14.077, 12.996]], "Te": [[11.445, 10.038, 1.741], [11.354, 12.133, 11.011], [10.401, 3.751, 13.092], [1.021, 6.58, 7.471], [9.197, 1.395, 6.969], [3.184, 1.647, 12.072], [0.691, 2.468, 7.535], [6.633, 1.897, 10.151], [12.258, 0.072, 8.847], [6.774, 10.524, 5.687], [9.879, 2.819, 2.106], [12.847, 5.022, 5.139], [11.168, 14.442, 3.717], [0.446, 0.548, 1.158], [4.799, 14.411, 0.648], [6.846, 0.186, 4.363]]}}, "run_times": ["melt and quench on a learned NEP in LAMMPS, and an anneal on PET-MAD-S 1.6, 6 runs (100 atoms): 1,183 to 1,422 s each on 4 vCPUs (AMD EPYC).", "r²SCAN+rVV10 relaxation in VASP, 6 runs (100 atoms): 610 to 2,421 s each on 16 vCPUs (AMD EPYC, Intel Xeon).", "r²SCAN response to a field in VASP, 4 runs (100 atoms): 3,183 to 7,490 s each on 16 vCPUs (AMD EPYC, Intel Xeon).", "r²SCAN+rVV10 force constants in VASP, 2 runs (100 atoms): 539 to 724 s each on 16 vCPUs (AMD EPYC).", "r²SCAN+rVV10 elastic constants in VASP, 6 runs (100 atoms): 800 to 1,420 s each on 16 vCPUs (AMD EPYC, Intel Xeon).", "HSE06 levels in VASP, 4 runs (100 atoms): 148 to 286 s each on 16 vCPUs (AMD EPYC, Intel Xeon).", "r²SCAN optical spectrum in VASP, 4 runs (100 atoms): 480 to 1,026 s each on 16 vCPUs (AMD EPYC, Intel Xeon)."]}